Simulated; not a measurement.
{"property": "capture of carriers at a defect's level", "host": "monoclinic HfO₂", "formula": "HfO2", "space_group": "P2_1/c", "defect": "Y on a site of Hf next to an interstitial F", "symbol": "Y_Hf–F_i", "level": "(0/-1)", "method": "Every value is calculated by DFT, and not measured, in our plane-wave PAW DFT code. Each is under its method's name: the screened hybrid HSE06; DD-r²SCAN, which is r²SCAN with a share of 1/ε∞ = 0.22 of unscreened exact exchange; the middle-range hybrid HISS; or plain r²SCAN, whose gap is too narrow. The cell has 144 sites, on r²SCAN's lattice, with one mean-value k-point and smooth cutoffs centred on 510 eV (HSE06 and HISS) and 570 eV (DD-r²SCAN and r²SCAN). Each charge's start came from a search of many sites, shapes and spins in r²SCAN and HSE06, on an earlier build. HSE06 relaxed those starts. To find two states that a downhill path joins, one charge's structure is then given the other charge and relaxed. Each method relaxed both states at those spins, and followed each along the line through the minima, with closed shells kept unpolarised. Lower electronic states were searched for at both minima's structures, and not at the other points. The points take a looser SCF tolerance than the default, which moved a test's energy by under 0.2 meV. Where the carrier leaves its orbital on the defect, the difference of the two curves is extended as a straight line. Levels have Kumagai and Oba's correction (Phys. Rev. B 89, 195205), and count from that method's own band edges. The ions beyond the cell are added, as a second vibration that a point charge displaces, to the relaxation energies, Huang–Rhys factors, light, barriers and cross-sections. Cross-sections follow Alkauskas, Yan and Van de Walle (Phys. Rev. B 90, 075202), on each method's anharmonic curves. All take HSE06's electron–phonon coupling with the bands within 26 meV of the edge, uncorrected for the cell's charge, and a point charge's Sommerfeld factor at HSE06's harmonic mean mass. That analysis is by our own code. There is no spin–orbit coupling, dispersion term, vibrational entropy or narrowing of the gap by vibrations.", "lab_check": {"result": "This kind missed most of the marks that were set before it was compared with measurements. Only its levels passed. The figures are HSE06's, mostly for Si, Ge and GaN, and no gate oxide or silicon nitride was checked.", "levels": "Passed in HSE06 and DD-r²SCAN, and missed in the other two. 55 of 57 were found, and missed by 0.13 eV on average (10% of the gap), and by up to 0.67. DD-r²SCAN's missed by 0.13, HISS's by 0.18 and r²SCAN's by 0.28. Differences within a host missed by 0.14 eV, which is 90% of their mean size, though those over 0.2 eV had the right sign in 93% of pairs. The only three in oxides (Ga₂O₃ and ZnO) were all about 0.4 eV too shallow (34 to 71% of their depth). HSE06's gaps of GaN and AlN are 8% too narrow, and the other hybrids' 5 to 16% too wide. Oxides' gaps may be further off.", "relaxation_energies": "Missed. 20 were too large by 0.17 eV on average (53% of the measured mean), as an offset and not a factor, and the other hybrids' were larger still. In GaN about 0.07 eV of that comes from how the measured ones are defined. Changes within a host were good to 28%, and those over 0.1 eV had the right sign in 96% of pairs. Ten phonon energies were 37% too low, largely as they leave out the ions beyond the cell.", "light": "Missed. All 16 energies were too low, by 0.45 eV on average (17%; DD-r²SCAN's missed by 12% and HISS's by 11%) and by up to 1.3 in ZnO, though changes over 0.2 eV within a host all had the right sign. Ten widths in GaN were within 11% on average, but their order was unreliable.", "cross_sections": "Missed badly. 30 of 44 got a value. The 16 that release under three times their relaxation energy were off by a median factor of 10, and by up to 10⁵. The other 14 were off by a median factor of about 6,000, and by up to 10¹⁰ or more, nearly all too low, as were all 7 at attractive centres.", "barriers": "Missed. The cross-sections' own had a value for only 11, which missed by 0.02 eV on average, or as much as their size. Of the 16 classical barriers on the curves, 8 were under 0.1 eV, and the rest were 0.12 to 2.3 eV. So a high barrier or a small cross-section here doesn't show that the real capture is slow."}, "known_error": "A random sample, of 69 levels of 25 defects, was repeated in HSE06 in a cell about twice as large, at one k-point. In gaps over 2 eV the levels moved by 0.3% of the gap on average, the relaxation energies by 1.5% of their mean and the barriers by 5% of theirs. In narrower gaps those were 1.3%, 7% and 27%, the last mostly in a few cases. Cross-sections typically moved under twofold, but at worst by over 10⁵ (in Ge). By the later, fuller set of those repeats, about one in nine distances between the minima, and one in seven Huang–Rhys factors, moved by 10% or more. Searching 26 crossings in all coordinates changed their barriers by about 20% of their mean, and lowered 5 by over 0.1 eV. In a small cell, VASP's HSE06 repeated 172 sums of the two relaxation energies to 0.3% of their mean in the wider gaps, and to 0.5% in the narrower. In one more it ended in another electronic state, and was 55% higher. A barrier that rests on an extended curve is rough. Searching 61 defects again, with three times the random moves, found a lower state at 7 of their 183 stable charges (4%).", "definitions": "Q is the mass-weighted distance along the straight line from the higher charge's minimum (x = 0) to the lower's (x = 1). A charge's relaxation energy is its energy at the other's structure above its own minimum. Its phonon energy is from the cell's curvature along Q about that minimum, and its Huang–Rhys factor counts the phonons in its relaxation. A barrier on the curves is the least classical energy at which the two states meet, with the carrier at its band's edge. Tunnelling or a crossing off the line can make a real activation energy far lower, and a repulsive centre's field adds to it. Marcus's is (released − λ)²/4λ, for the mean relaxation energy λ, where the two are within twofold. A capture is inverted if it releases more than the final charge's relaxation energy. Light's energies are vertical ones, between the level and that band's edge. They're given where they lie in the gap and both charges keep the carrier on the defect, and don't show that it glows. A width is at half height, for a Gaussian. It takes one vibration along the line for all those in the cell, and so is narrower than they would give wherever soft and stiff ones both take part. A cross-section is for direct capture by many phonons alone, into one final structure, and is the coefficient over √(3kT/m), with the density-of-states mass. It leaves out capture through excited or hydrogen-like states, other vibrations, Auger capture and light, so a real one can be far larger. The carrier is taken to be in its band, though many oxides trap holes by themselves. A host's atom between the sites, with an empty site beside it, has sometimes just swung aside by about 1 Å, with its bonds whole. A small v is a vacancy.", "notes_with_values_in_HSE06_unless_they_name_another_method": ["In this host HSE06 traps a hole with no defect, about 0.11 eV from its band's edge. So a defect binds one only by as much as its level is deeper than that.", "Some of these results are doubtful; see the notes after them."], "band_gap_eV": {"HSE06": 5.72, "DD-r²SCAN": 6.58, "HISS": 6.58, "r²SCAN": 4.59}, "level_above_valence_band_eV": {"HSE06": 2.4, "DD-r²SCAN": 2.69, "HISS": 3.0, "r²SCAN": 1.4}, "distance_between_the_minima_u½Å": {"HSE06": 4.14, "DD-r²SCAN": 4.12, "HISS": 4.12, "r²SCAN": 4.2}, "longest_move_of_an_atom_Å": {"HSE06": 0.46, "DD-r²SCAN": 0.47, "HISS": 0.48, "r²SCAN": 0.46}, "part_of_each_relaxation_energy_from_ions_beyond_the_cell_eV": 0.28, "states": [{"charge": 0, "net_spin_μB": 0, "structure_in_HSE06": "One O lies between the sites, with 1 O at 1.45 Å, 2 Hf at 2.16 to 2.21 Å and 1 Y at 2.68 Å. One Y lies on a 7-fold site of Hf, with 7 O at 2.15 to 2.68 Å and 1 F at 2.26 Å. One F lies 0.65 Å from a 3-fold site of O, with 2 Hf at 2.16 to 2.18 Å, 1 Y at 2.26 Å and 6 O at 2.34 to 2.77 Å.", "relaxation_energy_eV": {"HSE06": 2.75, "DD-r²SCAN": 2.86, "HISS": 3.3, "r²SCAN": 1.91}, "phonon_energy_meV": {"HSE06": 55, "DD-r²SCAN": 56, "HISS": 60, "r²SCAN": 50}, "Huang_Rhys_factor": {"HSE06": 48.0, "DD-r²SCAN": 50.0, "HISS": 53.0, "r²SCAN": 36.0}}, {"charge": -1, "net_spin_μB": 1, "structure_in_HSE06": "One O lies between the sites, with 5 O at 2.06 to 2.65 Å, 2 Hf at 2.15 Å, 1 F at 2.34 Å and 1 Y at 2.42 Å. One Y lies on a 7-fold site of Hf, with 7 O at 2.16 to 2.42 Å and 1 F at 2.32 Å. One F lies 0.89 Å from a 3-fold site of O, with 2 Hf at 2.15 to 2.24 Å, 1 Y at 2.32 Å and 6 O at 2.32 to 2.71 Å.", "relaxation_is_a_rough_one_from_an_extended_curve_in": "HSE06, DD-r²SCAN, HISS and r²SCAN", "relaxation_energy_eV": {"HSE06": 4.19, "DD-r²SCAN": 4.28, "HISS": 4.69, "r²SCAN": 3.78}, "phonon_energy_meV": {"HSE06": 35, "DD-r²SCAN": 35, "HISS": 36, "r²SCAN": 33}, "Huang_Rhys_factor": {"HSE06": 120.0, "DD-r²SCAN": 120.0, "HISS": 130.0, "r²SCAN": 110.0}}], "electron_capture": {"reaction": "Y_Hf–F_i(0) + e⁻ → Y_Hf–F_i(-1)", "centre": "neutral", "energy_released_eV": {"HSE06": 3.32, "DD-r²SCAN": 3.89, "HISS": 3.58, "r²SCAN": 3.18}, "barrier_rests_on_an_extended_curve_in": "HSE06, DD-r²SCAN, HISS and r²SCAN", "barrier_on_the_curves_eV": {"HSE06": 0.05, "DD-r²SCAN": 0.01, "HISS": 0.07, "r²SCAN": 0.03}, "Marcus's_barrier_eV": {"HSE06": 0.0, "DD-r²SCAN": 0.01, "HISS": 0.01, "r²SCAN": 0.01}, "no_cross_section": "No usable electron–phonon coupling was obtained."}, "hole_capture": {"reaction": "Y_Hf–F_i(-1) + h⁺ → Y_Hf–F_i(0)", "centre": "attractive", "energy_released_eV": {"HSE06": 2.4, "DD-r²SCAN": 2.69, "HISS": 3.0, "r²SCAN": 1.4}, "barrier_rests_on_an_extended_curve_in": "r²SCAN", "barrier_on_the_curves_eV": {"HSE06": 0.03, "DD-r²SCAN": 0.01, "HISS": 0.01}, "Marcus's_barrier_eV": {"HSE06": 0.08, "DD-r²SCAN": 0.05, "HISS": 0.06, "r²SCAN": 0.18}, "no_cross_section": "No usable electron–phonon coupling was obtained."}, "agreement_between_methods": {"the_level_lies": {"in the gap's lower half": "HSE06, DD-r²SCAN, HISS and r²SCAN"}, "the_lower_barrier_on_the_curves_is": {"neither, within 0.05 eV or both too high": "HSE06 and DD-r²SCAN", "the hole's": "HISS", "the electron's": "r²SCAN"}, "the_electron's_capture_is": {"not inverted": "HSE06, DD-r²SCAN, HISS and r²SCAN"}, "the_hole's_capture_is": {"not inverted": "HSE06, DD-r²SCAN, HISS and r²SCAN"}, "range_of_λ_among_the_hybrids_as_percent_of_its_mean": 14}, "atoms_in_HSE06": {"orbital_that_takes_the_carrier": "By Löwdin's projections at x = 0.5 and one k-point, which can make like atoms differ, it has 48% on O1 (mostly p) and 41% on O2 (mostly p), and 1% on the half of the atoms that is furthest from the defect.", "bonds_and_near_distances_that_change_most_Å_from_0_to_-1": ["O2–O1 1.451 → 2.057", "Hf4–O1 2.950 → 3.299", "O1–Y1 2.682 → 2.421", "Hf1–O11 2.144 → 2.269", "Hf4–O2 2.178 → 2.090", "O10–Hf2 2.086 → 2.169"], "columns": "atom | place at x = 0, in Å from the defect's middle | move to x = 1, in Å | moments at x = 0 and 1, in μB | Bader charges likewise", "nearest_atoms": ["O1 | -0.83 -0.13 1.24 | -0.12 0.28 -0.34 | 0.00 0.58 | -0.69 -0.98", "Y1 | 1.19 0.81 -0.25 | -0.09 -0.03 0.03 | 0.00 0.01 | 2.28 2.28", "F1 | -0.35 -0.68 -0.99 | 0.08 -0.21 -0.10 | 0.00 0.00 | -0.81 -0.82", "O2 | -1.01 -1.21 2.19 | -0.08 -0.15 0.10 | 0.00 0.35 | -0.76 -1.14", "O3 | -0.04 2.41 0.48 | 0.09 0.14 -0.06 | 0.00 0.02 | -1.36 -1.35", "Hf1 | -2.18 0.52 2.79 | 0.09 -0.07 -0.10 | 0.00 0.00 | 2.77 2.77", "Hf2 | -1.77 -1.82 0.18 | 0.05 0.07 0.06 | 0.00 0.00 | 2.78 2.78", "Hf3 | -1.30 0.45 -2.60 | 0.00 -0.02 -0.01 | 0.00 0.00 | 2.77 2.76", "O4 | 1.92 -0.73 1.19 | -0.03 0.00 0.02 | 0.00 0.00 | -1.41 -1.42", "O5 | 0.37 1.52 -2.23 | -0.01 -0.02 0.02 | 0.00 0.00 | -1.37 -1.37", "O6 | 2.80 2.00 -1.32 | -0.02 -0.01 0.01 | 0.00 0.00 | -1.42 -1.42", "O7 | 2.35 1.93 1.40 | 0.00 -0.01 0.00 | 0.00 0.00 | -1.41 -1.42", "O8 | 2.36 -0.76 -1.54 | 0.00 0.00 0.01 | 0.00 0.00 | -1.40 -1.40", "O9 | -0.06 -1.01 -3.33 | 0.03 0.04 -0.07 | 0.00 0.00 | -1.35 -1.34", "Hf4 | 0.90 -2.24 2.35 | -0.09 0.02 0.02 | 0.00 0.00 | 2.76 2.76", "O10 | -2.38 -3.20 -1.26 | 0.00 0.02 0.01 | 0.00 0.00 | -1.41 -1.41", "O11 | -3.23 1.98 3.95 | 0.01 0.00 -0.02 | 0.00 0.00 | -1.41 -1.41"]}, "curves_in_HSE06": {"columns": "x | Q in u½Å | the cell's energy in eV above its own minimum, of Y_Hf–F_i(0) | of Y_Hf–F_i(-1). Brackets mark a point that the curve leaves out, as one charge's electrons are changing their state there or before it, and a dash one that wasn't obtained.", "points": ["-0.51 | -2.12 | 2.659 | (6.103)", "-0.40 | -1.67 | 1.447 | (4.895)", "-0.28 | -1.18 | 0.632 | (4.083)", "-0.18 | -0.75 | 0.232 | (3.685)", "0.00 | 0.00 | 0.000 | (3.447)", "0.25 | 1.04 | 0.298 | 2.048", "0.50 | 2.07 | 0.962 | 0.794", "0.75 | 3.11 | 1.741 | 0.174", "1.00 | 4.14 | 2.465 | 0.000", "1.22 | 5.04 | 2.977 | 0.107", "1.53 | 6.32 | (3.550) | 0.554", "1.87 | 7.74 | (4.191) | 1.358", "2.26 | 9.35 | – | 2.588"]}, "host_crystal": {"primitive_cell_Å": ["5.1136 0.0000 -0.0068", "0.0000 5.1816 0.0000", "-0.8647 0.0000 5.2237"], "supercell_matrix": [[-1, 2, -1], [1, 2, 1], [2, -1, -1]], "nearest_image_Å": 12.4, "means_over_directions_in_r²SCAN": {"optical_permittivity": 4.55, "static_permittivity": 17.6, "mean_longitudinal_optical_phonon_meV": 83}, "masses_of_one_band_and_valley_in_HSE06": {"electron": {"density_of_states": 1.6, "harmonic_mean": 1.3}, "hole": {"density_of_states": 3.1, "harmonic_mean": 2.7}}}, "notes_on_the_results": {"notes_with_values_in_HSE06_unless_they_name_another_method": ["The search for starts, in HSE06 or r²SCAN, met a state well under its own lowest Y_Hf–F_i(0), at this charge or another, in which the host had rearranged further or another defect had formed. That state wasn't taken as a start.", "At the other charge's structure Y_Hf–F_i(0) has a lower electronic state than the one whose values are given: by 0.18 eV in HSE06 (net spin 0 μB), 0.30 eV in DD-r²SCAN (net spin 0 μB), 0.43 eV in HISS (net spin 0 μB) and 0.27 eV in r²SCAN (net spin 0 μB).", "In Y_Hf–F_i(0) an atom has taken another's site.", "In r²SCAN the relaxation energy of Y_Hf–F_i(0) is from a calculated point that the curves leave out, where the carrier has partly spread. The extended curve passes above it, at 2.18 eV, since the spreading lowers that point and the extension can overshoot, so the hole's barrier is rough."]}, "run_times": ["HSE06 relaxation and search for lower electronic states in our DFT code, 3 runs (145 atoms): 31 to 38 s each on one H100.", "HSE06 in our DFT code: both charges' relaxations, the points of both curves, and the searches for lower electronic states (145 atoms): 368 s on one H100.", "HSE06 relaxation of the perfect supercell, and band edges in the primitive cell, in our DFT code (144 atoms): 19 s on one H200.", "DD-r²SCAN in our DFT code: both charges' relaxations, the points of both curves, and the searches for lower electronic states (145 atoms): 404 s on one H100.", "DD-r²SCAN relaxation of the perfect supercell, and band edges in the primitive cell, in our DFT code (144 atoms): 26 s on one H200.", "HISS in our DFT code: both charges' relaxations, the points of both curves, and the searches for lower electronic states (145 atoms): 450 s on one H100.", "HISS relaxation of the perfect supercell, and band edges in the primitive cell, in our DFT code (144 atoms): 49 s on one H200.", "r²SCAN in our DFT code: both charges' relaxations, the points of both curves, and the searches for lower electronic states (145 atoms): 1,542 s on 32 vCPUs (Intel Xeon 6975P-C).", "r²SCAN relaxation of the perfect supercell, and band edges in the primitive cell, in our DFT code (144 atoms): 21 s on 32 vCPUs (AMD EPYC)."]}